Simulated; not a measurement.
{"formula": "Mg3CdTe4", "space_group": "P-4m2", "property": "band gap", "method": {"name": "HSE06, without phonons or spin–orbit coupling, but for the values that name the coupling", "program": "dft", "known_error": "In our tests on 150 semiconductors to which it gave 1 to 4 eV, HSE06 missed the measured gap by 0.3 eV on average, and was up to about 1 eV too narrow in ionic ones."}, "notes": ["The change that spin–orbit coupling makes to the gap is from HSE06 made self-consistent with it.", "In our tests on 16 gaps under 4 eV, HSE06 with the coupling was 0.2 eV narrower than measured on average, and it can be 1 eV narrower in an ionic crystal."], "structure": {"cell": {"a": 4.57, "c": 12.902}, "sites": [["Mg", "1a", 0, 0, 0], ["Mg", "2f", 0.5, 0.5, 0.2482], ["Cd", "1d", 0, 0, 0.5], ["Te", "2g", 0, 0.5, 0.1242], ["Te", "2g", 0, 0.5, 0.6286]], "relaxed_in": "r²SCAN+rVV10", "starting_structure": "a calculated one, made by putting other elements into a structure from the Materials Project or the Crystallography Open Database and relaxing it with the learned potential PET-OMat"}, "values": {"band_gap_eV": 2.77, "gap_type": "direct", "valence_top_at": "Γ", "conduction_bottom_at": "Γ", "least_direct_gap_eV": 2.77, "band_gap_with_spin_orbit_eV": 2.49, "least_direct_gap_with_spin_orbit_eV": 2.49}, "measured": ["Measured on Mg3CdTe4 (alloy, F-43m): band gap 2.8 eV (film)."], "ground_state": {"method": "r²SCAN+rVV10", "program": "dft", "energy_above_hull_meV_per_atom": 2, "band_gap_eV": 2.45, "band_gap_with_spin_orbit_eV": 2.21, "magnetic_order": "none"}, "run_times": {"this_property": ["HSE06 single point with band energies (8 atoms, 36 k-points, bands at 2 k-points): 42 s on 16 vCPUs (Intel Xeon).", "HSE06 single point (8 atoms, 16 k-points): 26 s on 16 vCPUs (Intel Xeon).", "HSE06+SOC single point (8 atoms, 16 k-points): 1.7 min on 16 vCPUs (Intel Xeon).", "Together these used 45 vCPU-minutes."]}}